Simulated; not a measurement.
{"formula": "Re3B", "space_group": "Cmcm", "property": "relaxed structure and ground state", "method": {"name": "B3LYP", "program": "dft", "in_general": "The crystal is relaxed with density functional theory in a plane-wave PAW code, using B3LYP, a hybrid functional that was fitted to molecules, with a fifth of exact exchange, with spin. DFT starts from a learned potential's guess (PET-MAD or PET-OMat) where that lies near the starting structure, and from the starting structure too where the guess goes far. A few collinear magnetic orders are tried wherever a moment survives, and the relaxation keeps the starting symmetry unless such an order lowers it. All this is at 0 K, for perfectly ordered crystals, without zero-point energy, spin–orbit coupling, a Hubbard U or long-range dispersion forces. Here r²SCAN relaxes each crystal first and searches its magnetic orders. B3LYP then relaxes it again on a coarser k-mesh, and its energy is corrected to the usual mesh by the change that r²SCAN shows between the two. In HSE06, where we tested it, that leaves an error of about 2 meV per atom in an insulator, and up to 20 in a metal. Where both functionals give a crystal no moments and a gap of over 0.15 eV, and r²SCAN shows that the coarser mesh displaces its structure, that is corrected in the same way.", "caveats": ["This is the usual orthorhombic Re₃B. A monoclinic form has been made under high pressure, of which we have no coordinates."]}, "notes": ["B3LYP began from r²SCAN's result, and ran on a coarser k-mesh. Its energy is corrected to the usual mesh by the change that r²SCAN shows between the two, which in a metal leaves it uncertain by 5 to 20 meV per atom."], "structure": {"cell": {"a": 2.908, "b": 9.384, "c": 7.399}, "sites": [["Re", "4c", 0, 0.0782, 0.25], ["Re", "8f", 0, 0.3687, 0.0674], ["B", "4c", 0, 0.7573, 0.25]], "relaxed_in": "B3LYP", "starting_structure": "a measured one from the Crystallography Open Database", "before_relaxation": {"space_group": "Cmcm", "cell": {"a": 2.89, "b": 9.313, "c": 7.258}, "sites": [["Re", "4c", 0, 0.0738, 0.25], ["Re", "8f", 0, 0.3655, 0.062], ["B", "4c", 0, 0.756, 0.25]]}}, "values": {"volume_Å3_per_atom": 12.62, "density_g_per_cm3": 18.73, "formation_energy_eV_per_atom": -0.182, "band_gap_eV": 0.0, "magnetic_order": "none"}, "measured": ["Measured at an unlisted temperature: a = 2.890 Å, b = 9.313 Å and c = 7.258 Å (Acta Chemica Scandinavica, 1960; COD 1511311). The relaxed volume is 3.4% larger. In the measured cell, the relaxed fractional coordinates put every atom within 0.05 Å of its measured place."], "notes_on_the_results": {"notes": ["Relaxed Re₃B: space group Cmcm, 8 atoms in the primitive cell, 12.62 Å³ per atom, 18.73 g/cm³", "Neighbours: Re1 has 2 B at 2.22 Å (82° apart) and 12 Re at 2.79 to 3.04 Å. Re2 has 3 B (2 at 2.24 and 1 at 2.63 Å, the nearest two 81° apart) and 11 Re at 2.66 to 3.04 Å. B has 8 Re (2 at 2.22, 4 at 2.24 and 2 at 2.63 Å).", "Formation energy: −0.182 eV per atom, from hcp Re (space group P6_3/mmc) and α-rhombohedral B (space group R-3m).", "Magnetism: no moments. No lower state with moments came from a search in r²SCAN, or from a start with high spins in B3LYP.", "r²SCAN had relaxed the crystal to 12.31 Å³ per atom.", "Band gap (B3LYP): none, so it is a metal."]}, "run_times": {"this_calculation": ["r²SCAN single point, 7 runs (8 atoms): from 8 s (108 k-points) to 20 s (864 k-points) on 4 vCPUs (Intel Xeon), summing to 91 s.", "r²SCAN relaxation, 2 runs (8 atoms): 5 s (432 k-points, 6 steps) and 6 s (864 k-points, 4 steps) on 16 vCPUs (AMD EPYC).", "B3LYP single point, 3 runs (8 atoms, 108 k-points): from 28 s to 3.3 min (spin-polarised) on 16 vCPUs (AMD EPYC), summing to 5.4 min.", "B3LYP relaxation (8 atoms, 108 k-points, 7 steps): 2.4 min on 16 vCPUs (AMD EPYC).", "Together these used 2.2 vCPU-hours."]}}